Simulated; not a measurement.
{"fragment": "SiCH2CHCH2", "formula": "SiC3H5", "face": "δ-Ni₂Si(100)", "about": "Part of a network of reactions for the thermal atomic layer deposition of Ni2Si on itself. The slab was cut from the crystal at rev-vdW-DF2's lattice (a = 5.016, b = 3.715, c = 7.040 Å), and is 6.9 Å thick, with its lowest 44% of atoms held and Ni outermost. In rev-vdW-DF2 it had the lowest surface energy, by only 1 to 3%, of 57 endings of 9 low-index faces that aren't polar, each in its smallest cell, at chemical potentials midway between those of the film's equilibria with its two neighbouring solids. In rev-vdW-DF2's tests of this slab with Cl, CO and an adatom, a finer k-mesh than the energies' moved an energy of adsorption by up to 0.007 eV (0.5%), a wider cell (where the site was the same) by 0.009 eV (0.7%), and more held layers by 0.07 eV (5.0%), where the percentages are of those energies' mean size. The film is taken to be this form of the crystal, though it may grow in another, or be amorphous.", "method": "Plane-wave PAW DFT. rev-vdW-DF2 made the structures and vibrations, from starts that learned potentials proposed, and r²SCAN+rVV10, optB88-vdW and RPBE are single points on those structures. optB88-vdW is close kin to rev-vdW-DF2, so their agreement shows little, and RPBE has no dispersion, so it binds large fragments too weakly. A star marks what is adsorbed. Each fragment is alone in its cell on a clean face, where a film that grows is crowded and rough. Energies are electronic, with no zero-point energy unless they say so. The slab is Ni48Si24, with its lowest 32 atoms held, in a cell of 1.05 nm² by 22.5 Å, with a dipole correction. Its k-mesh is 2×2 shifted for structures and 3×3 for energies, which are extrapolated from a Gaussian smearing of 0.2 eV. Each energy had a search for lower electronic states. rev-vdW-DF2's also tested for a magnet, and the other methods have spin only where it found one. Free molecules and solids were relaxed in rev-vdW-DF2 too, in cells and meshes of their own, and each method has one cutoff for them and the slab. Atoms count as bonded within 1.22 times the sum of their covalent radii plus 0.1 Å, and hollows of different stacking aren't told apart. Wavenumbers are with the slab held still, so by the reduced mass the stretch of a bond to one of its atoms is too low, by up to about half where that atom is much the lighter.", "search": "The learned potential PET-MAD relaxed 112 starts, which were made by docking it at random sites. It then tried 64 changes to the lowest. Another learned potential relaxed 144 more starts. DFT relaxed 5 of the proposed structures.", "known_errors": ["Against 9 binding energies of H, O and small molecules on Ru, Rh and Ir, derived from measurements, the mean absolute error was 0.33 eV (29% of the mean size) in rev-vdW-DF2, 0.49 (43%) in r²SCAN+rVV10, 0.33 (29%) in optB88-vdW and 0.29 (25%) in RPBE. In rev-vdW-DF2, all of them were too strong. RPBE's error is mostly that of NH₃ and two alkanes, which it binds too weakly or not at all. In rev-vdW-DF2, 7 differences between them of over 0.2 eV (0.61 on average) were 25% off, and 100% had the right sign. So rev-vdW-DF2 missed our pass mark (0.2 eV and 25%, with differences under 50% off and 85% right in sign). Trends between faces are barely tested. No measured case had a halogen, a precursor or a large ligand, or was on Mo or a compound.", "A random 75 early fragments were searched again, about three times as hard and from another seed. In rev-vdW-DF2 that found a state over 0.1 eV lower (3% of a mean formation energy) in 6 of them, by at most 0.8 eV. The larger ones among them had had about 50 to 65 starts on PET-MAD, where later ones have 112."], "first_starts_that_became_something_else_on_PET-MAD": {"cyclo[CH(CH2)CH2Si]*": 6, "CH2CHCH2* + Si*": 5, "[CH2]1[CH]2[CH2][Si]12*": 4}, "formation_energy_eV": {"reaction": "3 CH4(g) + SiH4(g) → SiCH2CHCH2* + 5.5 H2(g)", "rev-vdW-DF2": 1.15, "r²SCAN+rVV10": 1.3, "optB88-vdW": 1.31, "RPBE": 2.34, "range": "1.19 eV, 78% of their mean size (0.16 eV without RPBE)", "signs": "agree"}, "in_rev-vdW-DF2": {"bonded": "C to 1 Ni (×2); Si to 4 Ni and 3 Si", "bonds_to_the_slab_Å": {"C1–Ni(s)": [2.05], "C4–Ni(s)": [2.21], "Si9–Ni(s)": [2.33, 2.33, 2.38, 2.78], "Si9–Si(s)": [2.52, 2.53, 2.69]}, "own_bonds_Å": {"C1–H2": 1.09, "C1–H3": 1.09, "C1–C4": 1.4, "C4–H5": 1.1, "C4–C6": 1.51, "C6–H7": 1.1, "C6–H8": 1.1, "C6–Si9": 1.95}, "bader_charge_e": 0.24, "bader_charges_e": {"C1": -0.12, "H2": 0.03, "H3": 0.04, "C4": -0.1, "H5": 0.04, "C6": -0.58, "H7": 0.02, "H8": 0.03, "Si9": 0.87}, "work_function_eV": {"clean": 4.95, "with_it": 4.43}, "d_band_centre_of_the_bonded_atoms_when_clean_eV": -1.64, "largest_move_of_a_slab_atom_Å": 0.3, "wavenumbers_cm-1": "91 129 146 180 226 277 365 382 417 623 694 717 868 876 925 1011 1104 1163 1220 1355 1383 1468 2923 2980 3024 3034 3111", "poses_and_their_eV_above_it_on_the_structures_mesh": [["C to 1 Ni (×2); Si to 4 Ni and 3 Si", 0.0], ["C to 1 Ni (×2); Si to 4 Ni and 3 Si", 0.14], ["C to 1 Ni (×2); Si to 4 Ni and 1 Si", 0.28], ["C to 1 Ni (×2); Si to 4 Ni and 1 Si", 0.33], ["C to 1 Ni (×2); Si to 3 Ni and 3 Si", 0.35]], "structure_Å": "C1 0.00 0.00 2.18; H2 1.02 -0.30 2.42; H3 -0.31 0.99 2.53; C4 -0.97 -0.98 1.91; H5 -2.02 -0.69 2.01; C6 -0.71 -2.46 1.99; H7 0.35 -2.67 2.20; H8 -1.31 -2.89 2.81; Si9 -1.17 -3.46 0.38; Ni(s) -0.27 0.15 0.16; Ni(s) -1.23 -3.57 -2.00; Ni(s) 0.40 -1.87 -1.28; Si(s) -2.93 -5.35 -0.34; Si(s) 1.07 -4.04 -0.62; Si(s) -1.82 -1.30 -0.75; Ni(s) -0.67 -5.55 -0.52; Ni(s) -3.25 -3.11 -0.59"}, "run_times": ["a search for a fragment's poses with the learned potential PET-MAD (81 atoms): 593 s on 16 vCPUs (AMD EPYC).", "relaxations with a learned potential, and not DFT (81 atoms): 25 s on one shared H100.", "rev-vdW-DF2 relaxation of a slab, 6 runs (72 to 81 atoms): 23 to 310 s each on 16 vCPUs (AMD EPYC, Intel Xeon).", "rev-vdW-DF2 single point on a slab, with a search for lower electronic states, 3 runs (72 to 81 atoms): 21 to 219 s each on 16 vCPUs (AMD EPYC).", "r²SCAN+rVV10 single point on a slab, with a search for lower electronic states, 2 runs (72 to 81 atoms): 89 to 134 s each on 16 vCPUs (AMD EPYC).", "optB88-vdW single point on a slab, with a search for lower electronic states, 2 runs (72 to 81 atoms): 32 to 63 s each on 16 vCPUs (AMD EPYC).", "RPBE single point on a slab, with a search for lower electronic states, 2 runs (72 to 81 atoms): 26 to 36 s each on 16 vCPUs (AMD EPYC).", "rev-vdW-DF2 force constants of an adsorbate by finite differences in the DFT code, 2 runs (81 atoms): 283 to 381 s each on 16 vCPUs (AMD EPYC)."]}